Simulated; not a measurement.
{"formula": "Mg2RhPt", "space_group": "P4/mmm", "property": "relaxed structure and formation energy", "method": {"name": "r²SCAN", "program": "our DFT code", "known_error": "On alloys and other crystals with few anions or none in our tests, it missed measured formation enthalpies by 0.05 eV per atom and volumes by 1.5% on average. Its competing phases and elements may have used any of our builds. Put on one zero, their energies agreed within 0.13 meV per atom in nine of ten, but about one magnetic run in fifty ended in another state."}, "notes": ["A learned potential took the relaxation's first steps, and DFT finished it. No distortion of lower symmetry was looked for, except any that an order of spins or orbitals brings, so the crystal may be unstable against one.", "The values with spin–orbit coupling rest on a further run, with no atom moved. All the others leave it out. In our tests on six compounds, our DFT code and VASP differed by 0.01 eV per atom on average in the coupling's effect on the formation energy.", "The hull is built from a list of measured and predicted phases of these elements, in the same method. Most of those were relaxed by a learned potential and then loosely by DFT, which in a few left the potential's cell as it was.", "In our tests the cohesive energies of 22 transition metals missed by 0.4 eV per atom on average, and a compound carries its elements' errors in proportion.", "The states at the Fermi level are averaged over about 0.1 eV.", "The formation energy is relative to hcp Mg, fcc Rh and fcc Pt."], "values": {"formation_energy_eV_per_atom": -0.707, "energy_above_hull_meV_per_atom": 28, "cohesive_energy_eV_per_atom": 4.34, "band_gap_eV": 0.0, "states_at_fermi_level_per_eV_per_atom": 0.31, "unenhanced_sommerfeld_coefficient_mJ_per_K2_per_mol_of_atoms": 0.74, "density_g_per_cm3": 9.58, "volume_Å3_per_atom": 15.01, "magnetic_order": "none", "formation_energy_with_spin_orbit_eV_per_atom": -0.685, "band_gap_with_spin_orbit_eV": 0.0, "states_at_fermi_level_with_spin_orbit_per_eV_per_atom": 0.32, "dimensions_of_bonding": 3, "is_polar": false, "nearest_neighbours_Å": {"Mg–Rh": 2.67, "Mg–Pt": 2.72}, "neighbours": {"Mg": "4 Rh at 2.67 Å, 4 Pt at 2.72 Å and 6 Mg (1 at 3.01, 4 at 3.12 and 1 at 3.18 Å)", "Rh": "8 Mg at 2.67 Å, 2 Pt at 3.09 Å and 4 Rh at 3.12 Å", "Pt": "8 Mg at 2.72 Å, 2 Rh at 3.09 Å and 4 Pt at 3.12 Å"}, "lowest_mixture_of_other_formulas": [{"formula": "Mg3Rh2Pt", "space_group": "P-3m1", "share_of_atoms": 0.5, "formation_energy_eV_per_atom": -0.649, "structure_is_by_analogy": true}, {"formula": "Mg3RhPt2", "space_group": "P-3m1", "share_of_atoms": 0.5, "formation_energy_eV_per_atom": -0.799, "structure_is_by_analogy": true}], "energy_above_that_mixture_meV_per_atom": 16}, "structure": {"cell": {"a": 3.115, "c": 6.189}, "sites": [["Mg", "2g", 0, 0, 0.2433], ["Rh", "1c", 0.5, 0.5, 0], ["Pt", "1d", 0.5, 0.5, 0.5]], "relaxed_in": "r²SCAN", "before_relaxation": {"source": "a calculated one from the Open Quantum Materials Database", "space_group": "P4/mmm", "cell": {"a": 3.136, "c": 6.235}, "sites": [["Mg", "2g", 0, 0, 0.2433], ["Rh", "1c", 0.5, 0.5, 0], ["Pt", "1d", 0.5, 0.5, 0.5]]}}, "notes_on_the_results": {"notes": ["The crystal lies 28 meV per atom above another structure of this formula, one from the Materials Project in space group Fm-3m. That structure has a formation energy of −0.736 eV per atom and 15.0 Å³ per atom, and is listed with 4 atoms in its primitive cell. On its own mesh of k-points, that structure's gap is zero in r²SCAN.", "No lower state came from starting with parallel spins."]}, "run_times": {"relaxation_and_ground_state": ["The learned potential PET-MAD, first guess at the structure, which DFT may not use (4 atoms): 10 s on 4 vCPUs (AMD EPYC).", "Our DFT code, r²SCAN single point, 4 runs (4 atoms): from 8 s to 14 s (both of those: 512 k-points, spin-polarised, light settings) on 4 vCPUs (Intel Xeon), summing to 41 s.", "Our DFT code, r²SCAN relaxation (4 atoms, 576 k-points, 5 steps): 11 s on 4 vCPUs (Intel Xeon).", "Our DFT code, r²SCAN relaxation (4 atoms, 3,388 k-points, 6 steps): 10 s on 16 vCPUs (Intel Xeon).", "Our DFT code, r²SCAN single point with band energies (4 atoms, 810 k-points, bands at 325 k-points): 11 s on 4 vCPUs (Intel Xeon).", "Our DFT code, r²SCAN single point with density of states (4 atoms, 2,250 k-points): 27 s on 4 vCPUs (Intel Xeon).", "Our DFT code, r²SCAN+SOC single point with density of states (4 atoms, 2,250 k-points): 19 s on 16 vCPUs (Intel Xeon).", "Together these used 14 vCPU-minutes."]}}